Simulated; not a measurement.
{"formula": "NaHgAlCl4", "space_group": "P2_1/m", "property": "effective masses", "method": {"name": "r²SCAN+rVV10 without spin–orbit coupling or phonons, as the bare bands' conductivity masses, averaged over each edge's carriers at 300 K", "program": "The DFT code and BoltzTraP2 26.3.1", "known_error": "We have no test on bands as narrow as its holes', whose masses depend strongly on the functional, and whose real carriers often hop as small polarons, while in our tests the electrons' masses of 12 semiconductors were 8% off HSE06's."}, "notes": ["The layers lie in the ab plane.", "A carrier's mass is the harmonic mean over directions.", "The distance to the next band is the least at one k-point, among the states within 0.1 eV of the edge.", "Spin–orbit coupling on its heavy atoms can change the masses markedly.", "Values are capped at 50 mₑ. A heavier mass is only rough, and the interpolation's noise can make it far too light.", "Coordinates of k are in the reciprocal axes of the conventional cell.", "The remaining notes are on the crystal's structure and ground state.", "The gap of a halide in r²SCAN+rVV10 is typically 25 to 35% too narrow, by our tests."], "caution": "The crystal's structure or ground state is in some doubt; see the notes after the results.", "structure": {"cell": {"a": 6.728, "b": 6.779, "c": 9.069, "beta": 100.81}, "sites": [["Na", "2e", 0.1903, 0.25, 0.4369], ["Hg", "2e", 0.8789, 0.25, 0.9564], ["Al", "2e", 0.6637, 0.25, 0.3367], ["Cl", "2e", 0.3799, 0.25, 0.1872], ["Cl", "2e", 0.6092, 0.25, 0.5641], ["Cl", "4f", 0.149, 0.499, 0.6875]], "relaxed_in": "r²SCAN+rVV10", "starting_structure": "a calculated one from the Alexandria database"}, "values": {"electron_mass_mₑ": 0.62, "electron_masses_by_direction_mₑ": {"at 13° from [10−1]": 0.45, "at 4° from [101]": 0.57, "along b": 1.1}, "electron_mass_within_layers_mₑ": 0.67, "electron_density_of_states_mass_mₑ": 0.64, "effective_density_of_conduction_states_at_300_K_per_cm3": 1.3e+19, "conduction_bottom_at": "zone-boundary point k = (0, 0, 0.5)", "distance_to_the_next_conduction_band_eV": 0.62, "hole_mass_mₑ": 3.6, "hole_masses_by_direction_mₑ": {"along b": 1.2, "at 8° from a": "over 50", "at 8° from the normal to the ab plane": "over 50"}, "hole_mass_within_layers_mₑ": 2.5, "hole_density_of_states_mass_mₑ": 7.3, "effective_density_of_valence_states_at_300_K_per_cm3": 4.9e+20, "valence_top_at": "Γ", "distance_to_the_next_valence_band_eV": 0.79}, "ground_state": {"method": "r²SCAN+rVV10", "program": "dft", "energy_above_hull_meV_per_atom": 78, "magnetic_order": "none"}, "notes_on_the_results": {"notes": ["The valence band comes within 0.02 eV of its top at the zone-boundary point k = (0, 0, 0.5) too.", "Holes, whose edge lies at Γ: 1.25 mₑ along b, 54 at 8° from a and 75 at 8° from the normal to the ab plane, with a harmonic mean of 3.61. Within the layers the mass runs from 1.25 mₑ along b to 55 along a, with a harmonic mean of 2.45, or 2.44 with the heavier counted as 50. Their band comes within 0.02 eV of that edge at the zone-boundary point k = (0, 0, 0.5), where the gap counts as direct. Their density-of-states mass, with all bands and valleys, is 7.25 mₑ. At the edge's own wavevector, the next band lies 1.23 eV lower. Among the states within 0.1 eV of the edge, that vertical distance falls to about 0.79 eV.", "The remaining notes are on the crystal's structure and ground state.", "The crystal's relaxation moved far from the starting structure."]}, "run_times": {"this_property": ["r²SCAN+rVV10 single point with band energies, 5 runs (14 atoms, 24 k-points): from 12 s (bands at 178 k-points) to 28 s (bands at 320 k-points) on 16 vCPUs (Intel Xeon), summing to 99 s.", "r²SCAN+rVV10 single point with band energies (14 atoms, 24 k-points, bands at 1 k-point): 13 s on 4 vCPUs (Intel Xeon).", "BoltzTraP2, band interpolation and Boltzmann transport (14 atoms, 2 bands, 464 irreducible k-points): 4 s on 4 vCPUs (Intel Xeon).", "Together these used 28 vCPU-minutes."]}}